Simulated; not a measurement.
{"formula": "Sr4AuGa3", "space_group": "Pmm2", "property": "plasma frequency and Fermi velocity", "method": {"name": "r²SCAN", "program": "The DFT code and BoltzTraP2 26.3.1", "known_error": "In our tests on 28 metals, its plasma frequencies missed the measured ones by 13% in the median and were mostly too high, most of all in the magnets Fe and FeSn, at 1.7 and 2.6 times the measured."}, "notes": ["BoltzTraP2 interpolated the bands from 392 irreducible k-points. The sums over the Fermi surface are at 300 K, without spin–orbit coupling. The plasma frequency is Drude's, unscreened. All electrons are taken to have one mean free path λ, which isn't calculated. Correlations that make electrons heavier are left out."], "structure": {"cell": {"a": 4.473, "b": 4.842, "c": 11.381}, "sites": [["Sr", "1a", 0, 0, 0], ["Sr", "1b", 0, 0.5, 0.4978], ["Sr", "1c", 0.5, 0, 0.7146], ["Sr", "1d", 0.5, 0.5, 0.2125], ["Au", "1a", 0, 0, 0.2963], ["Ga", "1b", 0, 0.5, 0.7969], ["Ga", "1c", 0.5, 0, 0.4109], ["Ga", "1d", 0.5, 0.5, 0.9158]], "relaxed_in": "r²SCAN", "starting_structure": "a calculated one from the Alexandria database"}, "values": {"plasma_frequency_eV": 2.82, "rms_fermi_velocity_1e5_m_per_s": 3.45, "resistivity_times_mean_free_path_1e-16_ohm_m2": 22.8, "lowest_plasma_frequency_eV": 1.48, "highest_plasma_frequency_eV": 3.52, "resistivity_times_mean_free_path_along_best_axis_1e-16_ohm_m2": 15.2, "resistivity_times_mean_free_path_along_worst_axis_1e-16_ohm_m2": 81.3}, "ground_state": {"method": "r²SCAN", "program": "dft", "energy_above_hull_meV_per_atom": 46, "magnetic_order": "none"}, "notes_on_the_results": {"notes": ["The plasma frequency is 3.52 eV along a, 3.05 along b and 1.48 along c, with a root mean square of 2.82. On their own k-mesh, these sums have 0.79 states per eV and atom at the Fermi level.", "The resistivity times λ is 15.2 × 10⁻¹⁶ Ω m² along a, 18.7 along b and 81.3 along c, with a harmonic mean of 22.8."]}, "run_times": {"this_property": ["r²SCAN single point with band energies (8 atoms, 192 k-points, bands at 64 k-points): 38 s on 4 vCPUs (AMD EPYC).", "r²SCAN single point with band energies, 4 runs (8 atoms, 192 k-points): from 14 s (bands at 162 k-points) to 26 s (bands at 320 k-points) on 16 vCPUs (AMD EPYC), summing to 77 s.", "BoltzTraP2, band interpolation and Boltzmann transport, 3 runs (8 atoms, 7 bands): from 3 s (64 irreducible k-points) to 5 s (392 irreducible k-points) on 4 vCPUs (Intel Xeon), summing to 11 s.", "Together these used 24 vCPU-minutes."]}}